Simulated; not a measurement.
{"material": "RhGa on AlGaN₂(000-1)", "family": "contacts to nitride semiconductors", "design": {"semiconductor": "AlGaN2", "face": "(000-1)", "contact": "RhGa"}, "name": "RhGa on AlGaN₂(000-1)", "semiconductor": "AlGaN2", "semiconductor_face": "(000-1)", "contact": "RhGa", "contact_structure": "relaxed from COD 1540930", "contact_space_group": "Pm-3m", "spin": "none, so any magnetic order is left out", "terminating_element": null, "segregated_element": null, "method": "Periodic cells of alternating semiconductor and contact, each with two interfaces and its own orientation of the contact, which takes the strain. The learned potential PET-MAD chose each cell's endings and arrangement. Our DFT code then relaxed all but the semiconductor's middle in r²SCAN (PAW, 480 eV). A barrier joins r²SCAN's Fermi level to the bulk's HSE06 band edges through the electrostatic potential in that middle, with spin–orbit coupling in the valence edge. It is the named face's, and the interface energy is the mean of that face's and the opposite one's. The interface energy is against the bulk semiconductor and the strained contact, whose strain energy is the learned potential's, at the chemical potentials given, which are in the middle of any range that is left free, and against the pure element for any added atoms. That with no reservoir has each cell at the potentials that favour it least, of those that the two crystals allow with the difference between the two mixed elements held as given. A relaxation has settled once its forces are under 0.12 eV/Å and the next step promises under 0.03 eV, or once they are under 0.35 eV/Å and two steps have gained under 0.03 eV.", "check_against_measurements": {"summary": "This method failed its comparison with measurements on such contacts. Against published electron barriers of 13 contacts on GaN and AlN, it was 1.16 eV off (root mean square), though studies of n-type and p-type layers differ by more than that among themselves. Within one study, the difference between two contacts was 1.00 eV off, which is worse than the 0.42 eV of predicting none. AlGaN₂, BN, most compounds and interface energies are unchecked. That comparison came before the search was made to favour stoichiometric faces, and a rerun of most of its cases was still worse than predicting none. The calculated gaps of GaN and AlN are 3.15 and 5.61 eV, against a measured 3.43 (Liu et al., MRS Proceedings) and 6.02 (Physical Review B 82, 075208, 2010). So these values are this method's, and aren't known to be a real contact's.", "properties": {}}, "notes": ["across this face the ordered alloy is a stack of pure planes, and each face is tried with only three of its four endings, so which parent compound's layer the contact meets, and a surplus of up to a plane, needn't be a preference", "on this polar face the barrier is rough, as the potential's slope in the semiconductor's middle is followed in a straight line to the face", "every interface is clean and at 0 K; the search lets the outer 3 to 4 Å of each crystal mix, which for a reactive metal can take up most or all of the contact, as that may be only 11 Å thick", "the search is short and can miss the lowest arrangement, and the barriers have no image lowering or band bending", "the k-mesh is shifted to leave out the zone's centre, so states at a band's very edge aren't sampled; a negative barrier means that the Fermi level lies in the band, and its size is rough", "VASP supplied the band edges' small steps from the k-mesh to the true extrema, and the spin–orbit shift", "the two mixed elements' chemical potentials differ as the energies of formation of AlN and GaN do, or as nearly as the contact allows", "in choosing the cells, any more or less N than a stoichiometric face has was priced at whichever end of the semiconductor's range of chemical potentials favours it least", "AlGaN₂ is an ordered crystal, which stands for the alloy with equal parts", "the search could add or remove outer atoms, so the element that meets the contact needn't be the one that usually ends this face"], "electron_barrier_eV": 2.11, "hole_barrier_eV": 2.07, "hse06_band_gap_eV": 4.18, "interface_energy_J_per_m2": 2.3, "interface_energy_with_no_reservoir_J_per_m2": 2.43, "values_are": "means over the cells", "cells_without_a_result": 0, "barrier_standard_error_eV": 0.19, "barrier_standard_error_is": "from the 0.27 eV by which such a contact's cells usually scatter", "chemical_potentials_against_the_elements_eV": {"Al": -2.6, "Ga": -0.65, "N": -0.65, "Rh": -0.81}, "cells": [{"contact_face": "(111)", "contact_strains_percent": [-2.0, -2.0], "area_angstrom2": 60.0, "formula": "Al35Ga56N63Rh27", "electron_barrier_eV": 1.93, "hole_barrier_eV": 2.26, "interface_energy_J_per_m2": 2.29, "rough_electron_barrier_at_the_opposite_face_eV": 0.99, "k_mesh": [4, 4, 1], "largest_force_eV_per_angstrom": 0.051, "relaxation_settled": true, "thickest_mixed_layer_angstrom": 0.0, "contact_atoms": 55, "contact_atoms_over_3.6_angstrom_from_the_semiconductors": 39, "structure_from_the_learned_potential": {"lattice_angstrom": [[6.291, 5.448, 0.0], [-7.864, 2.724, 0.0], [1.72, 2.887, 35.992]], "species": ["Ga", "Ga", "Ga", "Ga", "Rh", "Rh", "Rh", "Rh", "Ga", "Ga", "Ga", "Ga", "Rh", "Rh", "Rh", "Al", "Al", "Al", "Al", "Al", "Al", "N", "N", "N", "N", "N", "N", "N", "Al", "Ga", "Ga", "Ga", "Ga", "Ga", "Ga", "Ga", "N", "N", "N", "N", "N", "N", "N", "Al", "Al", "Al", "Al", "Al", "Al", "Al", "N", "N", "N", "N", "N", "N", "N", "Ga", "Ga", "Ga", "Ga", "Ga", "Ga", "Ga", "N", "N", "N", "N", "N", "N", "N", "Al", "Al", "Al", "Al", "Al", "Al", "Al", "N", "N", "N", "N", "N", "N", "N", "Ga", "Ga", "Ga", "Ga", "Ga", "Ga", "Ga", "N", "N", "N", "N", "N", "N", "N", "Al", "Al", "Al", "Al", "Al", "Al", "Al", "N", "N", "N", "N", "N", "N", "N", "Ga", "Ga", "Ga", "Ga", "Ga", "Ga", "Ga", "N", "N", "N", "N", "N", "N", "N", "Al", "Al", "Al", "Al", "Al", "Al", "Al", "N", "N", "N", "N", "N", "N", "N", "Ga", "Ga", "Ga", "Ga", "Ga", "Rh", "Rh", "Rh", "Rh", "Ga", "Ga", "Ga", "Rh", "Rh", "Rh", "Rh", "Ga", "Ga", "Ga", "Ga", "Rh", "Rh", "Rh", "Rh", "Ga", "Ga", "Ga", "Ga", "Rh", "Rh", "Rh", "Rh", "Ga", "Ga", "Ga", "Ga", "Rh", "Rh", "Rh", "Rh"], "cartesian_positions_angstrom": [[-0.17, 2.555, -15.026], [-0.935, 6.643, -14.984], [-4.094, 3.925, -15.039], [2.983, 5.29, -14.812], [-6.444, 3.459, -14.193], [-3.323, 6.224, -14.139], [0.658, 4.841, -14.101], [-2.536, 2.076, -14.113], [-1.693, 4.343, -13.104], [2.256, 3.054, -13.159], [-4.905, 1.641, -13.104], [-0.995, 0.31, -13.161], [-0.091, 2.532, -12.557], [-1.006, 6.646, -12.495], [-4.06, 3.94, -12.579], [0.008, 5.46, -10.514], [-1.546, 2.712, -10.5], [-3.172, 5.411, -10.608], [1.552, 2.67, -10.522], [0.017, 0.053, -10.53], [-4.733, 2.745, -10.474], [-3.115, 3.611, -9.907], [0.018, 3.663, -9.908], [-1.614, 6.357, -9.993], [1.574, 6.361, -9.916], [3.134, 3.616, -9.966], [-1.575, 0.902, -9.893], [-6.294, 3.621, -9.858], [3.146, 5.444, -10.176], [0.007, 3.641, -7.918], [-1.584, 6.358, -7.952], [-3.131, 3.629, -7.921], [-6.292, 3.629, -7.902], [1.554, 6.37, -7.888], [-1.551, 0.916, -7.883], [3.146, 3.598, -7.921], [3.143, 5.437, -7.32], [-1.561, 2.728, -7.277], [-3.14, 5.446, -7.294], [-0.015, 5.458, -7.292], [-4.709, 2.731, -7.278], [-1.57, 8.158, -7.279], [1.571, 2.725, -7.28], [-4.713, 2.727, -5.367], [-3.142, 5.448, -5.374], [-1.568, 2.726, -5.365], [-0.004, 5.45, -5.372], [0.002, -0.006, -5.367], [1.574, 2.725, -5.368], [3.146, 5.443, -5.382], [-6.291, 3.631, -4.821], [3.148, 3.631, -4.827], [-3.143, 3.633, -4.82], [-1.574, 6.354, -4.818], [-1.575, 0.905, -4.829], [0.002, 3.634, -4.82], [1.574, 6.353, -4.83], [-6.291, 3.632, -2.846], [3.145, 3.632, -2.846], [-3.145, 3.632, -2.846], [-1.573, 6.356, -2.846], [-1.573, 0.908, -2.846], [0.0, 3.632, -2.846], [1.573, 6.356, -2.846], [-4.718, 2.724, -2.178], [-3.145, 5.448, -2.178], [-1.573, 2.724, -2.178], [0.0, 5.448, -2.178], [0.0, 0.0, -2.178], [1.573, 2.724, -2.178], [3.145, 5.448, -2.178], [-4.718, 2.724, -0.286], [-3.145, 5.448, -0.286], [-1.573, 2.724, -0.286], [0.0, 5.448, -0.286], [0.0, 0.0, -0.286], [1.573, 2.724, -0.286], [3.145, 5.448, -0.286], [-6.291, 3.632, 0.286], [3.145, 3.632, 0.286], [-3.145, 3.632, 0.286], [-1.573, 6.356, 0.286], [-1.573, 0.908, 0.286], [0.0, 3.632, 0.286], [1.573, 6.356, 0.286], [-6.291, 3.632, 2.252], [3.145, 3.632, 2.252], [-3.145, 3.632, 2.252], [-1.573, 6.356, 2.252], [-1.573, 0.908, 2.252], [0.0, 3.632, 2.252], [1.573, 6.356, 2.252], [-4.718, 2.724, 2.919], [-3.145, 5.448, 2.919], [-1.573, 2.724, 2.919], [0.0, 5.448, 2.919], [0.0, 0.0, 2.919], [1.573, 2.724, 2.919], [3.145, 5.448, 2.919], [-4.716, 2.724, 4.805], [-3.144, 5.449, 4.811], [-1.571, 2.724, 4.811], [0.001, 5.448, 4.805], [-0.0, 0.001, 4.805], [1.573, 2.724, 4.811], [3.146, 5.448, 4.811], [-6.29, 3.624, 5.387], [3.146, 3.631, 5.385], [-3.146, 3.631, 5.394], [-1.567, 6.36, 5.389], [-1.572, 0.907, 5.394], [0.0, 3.634, 5.395], [1.567, 6.358, 5.389], [-3.139, 3.638, 7.353], [-1.556, 6.371, 7.34], [1.552, 6.366, 7.34], [3.146, 3.633, 7.338], [-6.288, 3.612, 7.339], [-1.581, 0.912, 7.352], [0.001, 3.625, 7.352], [-3.122, 5.47, 7.991], [3.114, 5.459, 7.989], [1.579, 2.694, 7.989], [-0.003, 0.01, 8.052], [-4.71, 2.723, 8.053], [-1.573, 2.725, 8.031], [-0.007, 5.443, 8.052], [-3.1, 5.535, 9.86], [3.051, 5.444, 9.859], [1.624, 2.646, 9.858], [6.254, 5.478, 9.943], [-4.677, 2.746, 9.944], [-1.574, 2.724, 9.92], [-0.0, 5.402, 9.942], [3.145, 3.632, 10.345], [-1.668, 0.897, 10.436], [-3.108, 3.721, 10.436], [0.055, 3.556, 10.436], [-6.267, 3.568, 10.587], [-1.521, 6.413, 10.588], [1.502, 6.369, 10.587], [-6.3, 1.804, 12.098], [-2.096, 0.657, 12.311], [-3.11, 4.204, 12.312], [3.139, 3.63, 12.331], [0.471, 3.306, 12.311], [1.649, 5.534, 13.019], [-2.336, 6.694, 13.025], [-5.632, 4.108, 13.007], [-1.58, 2.722, 13.516], [-0.745, 5.033, 13.951], [0.004, 0.843, 13.951], [-4.0, 2.291, 13.949], [3.93, 5.855, 14.903], [-0.007, 7.263, 14.859], [0.817, 3.205, 14.899], [-3.198, 4.553, 14.903], [-2.422, 6.786, 15.646], [1.61, 5.41, 15.647], [-5.506, 4.142, 15.647], [-1.582, 2.722, 15.902], [-3.969, 2.255, 16.63], [0.016, 0.891, 16.629], [-0.797, 5.022, 16.628], [3.136, 3.631, 16.702], [-3.164, 4.538, 17.485], [0.781, 3.181, 17.482], [-0.009, 7.264, 17.482], [3.923, 5.895, 17.484], [1.555, 5.454, 18.366], [-2.361, 6.812, 18.365], [-1.585, 2.721, 18.402], [-5.518, 4.076, 18.378], [-3.948, 2.27, 19.283], [-0.011, 0.907, 19.278], [-0.797, 4.994, 19.282], [3.135, 3.627, 19.268], [0.758, 3.175, 20.098], [-3.14, 4.52, 20.103], [3.915, 5.922, 20.111], [-0.01, 7.265, 20.114]]}, "structure_relaxed_in_r2scan": {"lattice_angstrom": [[6.291, 5.448, 0.0], [-7.864, 2.724, 0.0], [1.67, 2.891, 36.002]], "species": ["Ga", "Ga", "Ga", "Ga", "Rh", "Rh", "Rh", "Rh", "Ga", "Ga", "Ga", "Ga", "Rh", "Rh", "Rh", "Al", "Al", "Al", "Al", "Al", "Al", "N", "N", "N", "N", "N", "N", "N", "Al", "Ga", "Ga", "Ga", "Ga", "Ga", "Ga", "Ga", "N", "N", "N", "N", "N", "N", "N", "Al", "Al", "Al", "Al", "Al", "Al", "Al", "N", "N", "N", "N", "N", "N", "N", "Ga", "Ga", "Ga", "Ga", "Ga", "Ga", "Ga", "N", "N", "N", "N", "N", "N", "N", "Al", "Al", "Al", "Al", "Al", "Al", "Al", "N", "N", "N", "N", "N", "N", "N", "Ga", "Ga", "Ga", "Ga", "Ga", "Ga", "Ga", "N", "N", "N", "N", "N", "N", "N", "Al", "Al", "Al", "Al", "Al", "Al", "Al", "N", "N", "N", "N", "N", "N", "N", "Ga", "Ga", "Ga", "Ga", "Ga", "Ga", "Ga", "N", "N", "N", "N", "N", "N", "N", "Al", "Al", "Al", "Al", "Al", "Al", "Al", "N", "N", "N", "N", "N", "N", "N", "Ga", "Ga", "Ga", "Ga", "Ga", "Rh", "Rh", "Rh", "Rh", "Ga", "Ga", "Ga", "Rh", "Rh", "Rh", "Rh", "Ga", "Ga", "Ga", "Ga", "Rh", "Rh", "Rh", "Rh", "Ga", "Ga", "Ga", "Ga", "Rh", "Rh", "Rh", "Rh", "Ga", "Ga", "Ga", "Ga", "Rh", "Rh", "Rh", "Rh"], "cartesian_positions_angstrom": [[-0.107, 2.563, -15.06], [-0.876, 6.636, -15.022], [-4.018, 3.927, -15.063], [3.046, 5.285, -14.805], [-6.369, 3.464, -14.168], [-3.267, 6.216, -14.131], [0.723, 4.842, -14.093], [-2.465, 2.071, -14.127], [-1.637, 4.36, -13.129], [2.304, 3.04, -13.168], [-4.825, 1.638, -13.142], [-0.935, 0.302, -13.199], [-0.056, 2.53, -12.584], [-0.931, 6.667, -12.548], [-3.999, 3.926, -12.589], [-0.015, 5.48, -10.543], [-1.534, 2.72, -10.554], [-3.173, 5.407, -10.608], [1.526, 2.679, -10.55], [0.027, 0.023, -10.568], [-4.733, 2.761, -10.519], [-3.108, 3.605, -9.899], [0.01, 3.682, -9.89], [-1.63, 6.353, -9.93], [1.568, 6.372, -9.914], [3.124, 3.616, -9.948], [-1.568, 0.9, -9.908], [-6.298, 3.623, -9.869], [3.141, 5.445, -10.142], [-0.001, 3.648, -7.943], [-1.593, 6.356, -7.962], [-3.134, 3.627, -7.948], [-6.298, 3.63, -7.93], [1.539, 6.379, -7.914], [-1.544, 0.922, -7.918], [3.137, 3.589, -7.938], [3.139, 5.441, -7.326], [-1.565, 2.727, -7.267], [-3.151, 5.441, -7.277], [-0.017, 5.462, -7.272], [-4.715, 2.734, -7.269], [-1.574, 8.162, -7.267], [1.562, 2.723, -7.27], [-4.718, 2.728, -5.376], [-3.148, 5.447, -5.38], [-1.573, 2.726, -5.375], [-0.008, 5.451, -5.377], [-0.002, -0.004, -5.375], [1.568, 2.724, -5.377], [3.142, 5.445, -5.397], [-6.294, 3.632, -4.808], [3.143, 3.634, -4.817], [-3.146, 3.633, -4.808], [-1.577, 6.355, -4.806], [-1.579, 0.905, -4.817], [-0.002, 3.635, -4.808], [1.573, 6.355, -4.818], [-6.291, 3.632, -2.846], [3.145, 3.632, -2.846], [-3.145, 3.632, -2.846], [-1.573, 6.356, -2.846], [-1.573, 0.908, -2.846], [0.0, 3.632, -2.846], [1.573, 6.356, -2.846], [-4.718, 2.724, -2.178], [-3.145, 5.448, -2.178], [-1.573, 2.724, -2.178], [0.0, 5.448, -2.178], [0.0, 0.0, -2.178], [1.573, 2.724, -2.178], [3.145, 5.448, -2.178], [-4.718, 2.724, -0.286], [-3.145, 5.448, -0.286], [-1.573, 2.724, -0.286], [0.0, 5.448, -0.286], [0.0, 0.0, -0.286], [1.573, 2.724, -0.286], [3.145, 5.448, -0.286], [-6.291, 3.632, 0.286], [3.145, 3.632, 0.286], [-3.145, 3.632, 0.286], [-1.573, 6.356, 0.286], [-1.573, 0.908, 0.286], [0.0, 3.632, 0.286], [1.573, 6.356, 0.286], [-6.291, 3.632, 2.252], [3.145, 3.632, 2.252], [-3.145, 3.632, 2.252], [-1.573, 6.356, 2.252], [-1.573, 0.908, 2.252], [0.0, 3.632, 2.252], [1.573, 6.356, 2.252], [-4.718, 2.724, 2.919], [-3.145, 5.448, 2.919], [-1.573, 2.724, 2.919], [0.0, 5.448, 2.919], [0.0, 0.0, 2.919], [1.573, 2.724, 2.919], [3.145, 5.448, 2.919], [-4.718, 2.725, 4.813], [-3.146, 5.448, 4.819], [-1.574, 2.724, 4.819], [-0.002, 5.446, 4.813], [-0.003, 0.001, 4.813], [1.57, 2.723, 4.819], [3.143, 5.449, 4.818], [-6.292, 3.626, 5.38], [3.144, 3.632, 5.376], [-3.147, 3.632, 5.389], [-1.569, 6.36, 5.38], [-1.574, 0.909, 5.39], [-0.002, 3.632, 5.39], [1.565, 6.359, 5.38], [-3.139, 3.637, 7.362], [-1.56, 6.37, 7.343], [1.55, 6.364, 7.341], [3.142, 3.632, 7.341], [-6.292, 3.612, 7.342], [-1.585, 0.914, 7.363], [-0.004, 3.622, 7.363], [-3.128, 5.47, 7.975], [3.112, 5.456, 7.977], [1.578, 2.695, 7.977], [-0.008, 0.009, 8.029], [-4.713, 2.724, 8.024], [-1.576, 2.724, 8.032], [-0.008, 5.441, 8.026], [-3.108, 5.527, 9.863], [3.051, 5.444, 9.865], [1.617, 2.648, 9.865], [6.255, 5.464, 9.94], [-4.693, 2.743, 9.932], [-1.576, 2.724, 9.951], [-0.005, 5.413, 9.936], [3.142, 3.632, 10.34], [-1.664, 0.885, 10.423], [-3.128, 3.718, 10.416], [0.061, 3.57, 10.421], [-6.279, 3.57, 10.541], [-1.533, 6.398, 10.538], [1.505, 6.375, 10.542], [-6.278, 1.817, 12.154], [-2.084, 0.676, 12.321], [-3.125, 4.16, 12.317], [3.164, 3.635, 12.344], [0.454, 3.333, 12.321], [1.665, 5.52, 13.026], [-2.308, 6.707, 13.01], [-5.625, 4.13, 13.019], [-1.571, 2.726, 13.513], [-0.748, 5.028, 13.971], [0.004, 0.859, 13.972], [-3.973, 2.285, 13.969], [3.932, 5.859, 14.907], [0.013, 7.27, 14.836], [0.81, 3.201, 14.916], [-3.188, 4.558, 14.904], [-2.411, 6.791, 15.624], [1.616, 5.409, 15.636], [-5.497, 4.149, 15.638], [-1.571, 2.725, 15.897], [-3.951, 2.262, 16.615], [0.017, 0.886, 16.61], [-0.792, 5.026, 16.606], [3.153, 3.634, 16.703], [-3.154, 4.543, 17.493], [0.801, 3.183, 17.489], [0.007, 7.268, 17.468], [3.932, 5.896, 17.495], [1.554, 5.457, 18.354], [-2.332, 6.817, 18.358], [-1.561, 2.727, 18.391], [-5.515, 4.072, 18.364], [-3.922, 2.276, 19.286], [-0.006, 0.91, 19.288], [-0.788, 4.992, 19.287], [3.151, 3.631, 19.27], [0.786, 3.174, 20.12], [-3.135, 4.528, 20.106], [3.922, 5.919, 20.112], [0.018, 7.271, 20.115]]}}, {"contact_face": "(111)", "contact_strains_percent": [-2.0, -2.0], "area_angstrom2": 60.0, "formula": "Al35Ga55N63Rh25", "electron_barrier_eV": 2.29, "hole_barrier_eV": 1.89, "interface_energy_J_per_m2": 2.31, "rough_electron_barrier_at_the_opposite_face_eV": 0.97, "k_mesh": [4, 4, 1], "largest_force_eV_per_angstrom": 0.052, "relaxation_settled": true, "thickest_mixed_layer_angstrom": 0.0, "contact_atoms": 52, "contact_atoms_over_3.6_angstrom_from_the_semiconductors": 37, "structure_from_the_learned_potential": {"lattice_angstrom": [[6.291, 5.448, 0.0], [-7.864, 2.724, 0.0], [-1.016, 2.503, 35.724]], "species": ["Ga", "Ga", "Ga", "Ga", "Rh", "Rh", "Rh", "Rh", "Ga", "Ga", "Ga", "Ga", "Rh", "Rh", "Rh", "Al", "Al", "Al", "Al", "Al", "Al", "N", "N", "N", "N", "N", "N", "N", "Al", "Ga", "Ga", "Ga", "Ga", "Ga", "Ga", "Ga", "N", "N", "N", "N", "N", "N", "N", "Al", "Al", "Al", "Al", "Al", "Al", "Al", "N", "N", "N", "N", "N", "N", "N", "Ga", "Ga", "Ga", "Ga", "Ga", "Ga", "Ga", "N", "N", "N", "N", "N", "N", "N", "Al", "Al", "Al", "Al", "Al", "Al", "Al", "N", "N", "N", "N", "N", "N", "N", "Ga", "Ga", "Ga", "Ga", "Ga", "Ga", "Ga", "N", "N", "N", "N", "N", "N", "N", "Al", "Al", "Al", "Al", "Al", "Al", "Al", "N", "N", "N", "N", "N", "N", "N", "Ga", "Ga", "Ga", "Ga", "Ga", "Ga", "Ga", "N", "N", "N", "N", "N", "N", "N", "Al", "Al", "Al", "Al", "Al", "Al", "Al", "N", "N", "N", "N", "N", "N", "N", "Ga", "Ga", "Ga", "Ga", "Rh", "Rh", "Ga", "Ga", "Rh", "Ga", "Rh", "Rh", "Rh", "Ga", "Ga", "Ga", "Ga", "Rh", "Rh", "Rh", "Rh", "Ga", "Ga", "Ga", "Ga", "Rh", "Rh", "Rh", "Rh", "Ga", "Ga", "Ga", "Ga", "Rh", "Rh", "Rh", "Rh"], "cartesian_positions_angstrom": [[-6.29, 2.707, -15.046], [-2.378, 1.35, -15.041], [0.782, 4.089, -15.036], [-3.156, 5.439, -14.861], [-0.008, 1.805, -14.249], [-0.823, 5.892, -14.132], [-3.929, 3.189, -14.135], [3.147, 4.512, -14.131], [-1.613, 3.648, -13.194], [5.487, 4.952, -13.191], [2.383, 2.272, -13.193], [1.564, 6.344, -13.0], [-6.311, 2.757, -12.573], [-2.324, 1.345, -12.569], [0.739, 4.041, -12.562], [-4.73, 2.681, -10.552], [3.118, 5.477, -10.546], [0.041, 5.457, -10.546], [-1.541, 8.168, -10.501], [-1.588, 2.698, -10.506], [1.564, 2.744, -10.5], [-1.552, 0.878, -9.912], [-0.032, 3.627, -9.917], [-6.274, 3.659, -9.908], [-3.168, 3.62, -9.948], [3.15, 3.655, -9.947], [-1.552, 6.339, -9.944], [1.573, 6.354, -9.859], [-3.144, 5.446, -10.167], [1.574, 6.355, -7.91], [-6.282, 3.639, -7.919], [-1.567, 0.897, -7.92], [-0.01, 3.632, -7.921], [-1.539, 6.362, -7.906], [3.124, 3.656, -7.907], [-3.155, 3.598, -7.909], [-3.145, 5.446, -7.336], [0.01, -0.0, -7.287], [-1.575, 2.715, -7.289], [1.568, 2.73, -7.288], [0.006, 5.44, -7.273], [3.15, 5.454, -7.273], [-4.725, 2.722, -7.271], [-4.719, 2.723, -5.365], [-3.144, 5.447, -5.389], [-1.571, 2.722, -5.372], [0.003, 5.445, -5.366], [0.003, 0.0, -5.371], [1.572, 2.724, -5.371], [3.148, 5.45, -5.366], [-6.291, 3.632, -4.82], [3.149, 3.629, -4.828], [-3.144, 3.634, -4.828], [-1.575, 6.353, -4.828], [-1.57, 0.907, -4.82], [-0.0, 3.629, -4.82], [1.573, 6.354, -4.816], [-6.291, 3.632, -2.846], [3.145, 3.632, -2.846], [-3.145, 3.632, -2.846], [-1.573, 6.356, -2.846], [-1.573, 0.908, -2.846], [0.0, 3.632, -2.846], [1.573, 6.356, -2.846], [-4.718, 2.724, -2.178], [-3.145, 5.448, -2.178], [-1.573, 2.724, -2.178], [0.0, 5.448, -2.178], [0.0, 0.0, -2.178], [1.573, 2.724, -2.178], [3.145, 5.448, -2.178], [-4.718, 2.724, -0.286], [-3.145, 5.448, -0.286], [-1.573, 2.724, -0.286], [0.0, 5.448, -0.286], [0.0, 0.0, -0.286], [1.573, 2.724, -0.286], [3.145, 5.448, -0.286], [-6.291, 3.632, 0.286], [3.145, 3.632, 0.286], [-3.145, 3.632, 0.286], [-1.573, 6.356, 0.286], [-1.573, 0.908, 0.286], [0.0, 3.632, 0.286], [1.573, 6.356, 0.286], [-6.291, 3.632, 2.252], [3.145, 3.632, 2.252], [-3.145, 3.632, 2.252], [-1.573, 6.356, 2.252], [-1.573, 0.908, 2.252], [0.0, 3.632, 2.252], [1.573, 6.356, 2.252], [-4.718, 2.724, 2.919], [-3.145, 5.448, 2.919], [-1.573, 2.724, 2.919], [0.0, 5.448, 2.919], [0.0, 0.0, 2.919], [1.573, 2.724, 2.919], [3.145, 5.448, 2.919], [-4.714, 2.725, 4.812], [-3.146, 5.446, 4.809], [-1.572, 2.732, 4.809], [-0.004, 5.447, 4.81], [0.005, -0.0, 4.812], [1.574, 2.721, 4.813], [3.148, 5.449, 4.812], [-6.285, 3.627, 5.396], [3.147, 3.629, 5.384], [-3.146, 3.635, 5.404], [-1.579, 6.353, 5.396], [-1.566, 0.917, 5.376], [0.002, 3.632, 5.392], [1.566, 6.354, 5.38], [-1.556, 0.942, 7.324], [1.56, 6.35, 7.332], [3.147, 3.626, 7.341], [-1.601, 6.348, 7.357], [0.005, 3.632, 7.352], [-6.267, 3.617, 7.36], [-3.147, 3.64, 7.376], [3.163, 5.464, 7.942], [1.578, 2.715, 8.007], [-0.004, 0.002, 8.004], [-0.02, 5.452, 8.026], [-1.567, 2.746, 8.041], [-4.7, 2.69, 8.04], [-3.169, 5.454, 8.075], [3.191, 5.478, 9.791], [0.02, 0.023, 9.871], [-0.034, 5.433, 9.908], [1.589, 2.707, 9.9], [-1.569, 2.813, 9.943], [-4.649, 2.65, 9.947], [-3.238, 5.45, 10.0], [-6.232, 3.58, 10.405], [-1.57, 0.951, 10.439], [3.071, 3.751, 10.498], [0.056, 3.628, 10.508], [1.59, 6.226, 10.498], [-1.612, 6.376, 10.497], [-3.163, 3.645, 10.527], [1.796, 4.768, 11.887], [-1.378, 1.296, 12.308], [-5.912, 3.512, 12.323], [-1.862, 6.6, 12.357], [-3.372, 3.797, 12.78], [0.48, 2.886, 12.781], [-4.158, 1.668, 13.644], [2.943, 2.884, 13.639], [0.179, 0.238, 13.834], [-1.072, 4.375, 13.784], [1.436, 4.92, 14.494], [-1.814, 2.062, 14.654], [-2.659, 6.071, 14.647], [-3.521, 3.818, 15.372], [0.641, 2.384, 15.282], [-0.215, 6.711, 15.292], [3.765, 5.241, 15.34], [-0.28, 0.208, 16.48], [-4.179, 1.587, 16.366], [2.878, 2.964, 16.361], [-0.966, 4.325, 16.355], [-5.757, 3.406, 17.121], [-1.812, 2.055, 17.211], [-2.596, 6.107, 17.216], [1.347, 4.774, 17.169], [3.684, 5.218, 18.151], [-0.223, 6.589, 18.088], [0.557, 2.494, 18.074], [-3.393, 3.85, 18.056], [-0.241, 0.227, 19.024], [-4.169, 1.577, 18.993], [2.908, 2.954, 18.986], [-1.016, 4.313, 18.956], [1.351, 4.762, 19.827], [-2.606, 6.13, 19.818], [-1.822, 2.034, 19.822], [-5.735, 3.407, 19.811]]}, "structure_relaxed_in_r2scan": {"lattice_angstrom": [[6.291, 5.448, 0.0], [-7.864, 2.724, 0.0], [-0.983, 2.487, 35.694]], "species": ["Ga", "Ga", "Ga", "Ga", "Rh", "Rh", "Rh", "Rh", "Ga", "Ga", "Ga", "Ga", "Rh", "Rh", "Rh", "Al", "Al", "Al", "Al", "Al", "Al", "N", "N", "N", "N", "N", "N", "N", "Al", "Ga", "Ga", "Ga", "Ga", "Ga", "Ga", "Ga", "N", "N", "N", "N", "N", "N", "N", "Al", "Al", "Al", "Al", "Al", "Al", "Al", "N", "N", "N", "N", "N", "N", "N", "Ga", "Ga", "Ga", "Ga", "Ga", "Ga", "Ga", "N", "N", "N", "N", "N", "N", "N", "Al", "Al", "Al", "Al", "Al", "Al", "Al", "N", "N", "N", "N", "N", "N", "N", "Ga", "Ga", "Ga", "Ga", "Ga", "Ga", "Ga", "N", "N", "N", "N", "N", "N", "N", "Al", "Al", "Al", "Al", "Al", "Al", "Al", "N", "N", "N", "N", "N", "N", "N", "Ga", "Ga", "Ga", "Ga", "Ga", "Ga", "Ga", "N", "N", "N", "N", "N", "N", "N", "Al", "Al", "Al", "Al", "Al", "Al", "Al", "N", "N", "N", "N", "N", "N", "N", "Ga", "Ga", "Ga", "Ga", "Rh", "Rh", "Ga", "Ga", "Rh", "Ga", "Rh", "Rh", "Rh", "Ga", "Ga", "Ga", "Ga", "Rh", "Rh", "Rh", "Rh", "Ga", "Ga", "Ga", "Ga", "Rh", "Rh", "Rh", "Rh", "Ga", "Ga", "Ga", "Ga", "Rh", "Rh", "Rh", "Rh"], "cartesian_positions_angstrom": [[-6.298, 2.713, -15.052], [-2.395, 1.371, -15.065], [0.778, 4.109, -15.042], [-3.164, 5.459, -14.843], [-0.02, 1.822, -14.205], [-0.825, 5.894, -14.095], [-3.949, 3.214, -14.108], [3.141, 4.537, -14.094], [-1.622, 3.66, -13.203], [5.491, 4.967, -13.188], [2.366, 2.29, -13.218], [1.548, 6.361, -13.035], [-6.308, 2.777, -12.574], [-2.34, 1.362, -12.594], [0.746, 4.054, -12.555], [-4.743, 2.684, -10.585], [3.131, 5.487, -10.584], [0.043, 5.457, -10.576], [-1.534, 8.17, -10.515], [-1.6, 2.673, -10.528], [1.558, 2.758, -10.518], [-1.54, 0.868, -9.881], [-0.048, 3.62, -9.914], [-6.278, 3.678, -9.893], [-3.171, 3.618, -9.936], [3.152, 3.656, -9.937], [-1.551, 6.339, -9.928], [1.576, 6.355, -9.866], [-3.142, 5.444, -10.167], [1.575, 6.355, -7.936], [-6.284, 3.641, -7.938], [-1.565, 0.896, -7.934], [-0.012, 3.631, -7.947], [-1.535, 6.364, -7.925], [3.121, 3.66, -7.93], [-3.156, 3.592, -7.931], [-3.146, 5.446, -7.332], [0.012, -0.003, -7.271], [-1.576, 2.717, -7.277], [1.568, 2.734, -7.279], [0.007, 5.438, -7.268], [3.148, 5.454, -7.263], [-4.726, 2.721, -7.265], [-4.72, 2.723, -5.373], [-3.145, 5.447, -5.398], [-1.572, 2.722, -5.378], [0.002, 5.444, -5.374], [0.003, -0.001, -5.375], [1.572, 2.725, -5.379], [3.146, 5.449, -5.372], [-6.291, 3.634, -4.81], [3.149, 3.629, -4.819], [-3.145, 3.635, -4.819], [-1.576, 6.352, -4.819], [-1.57, 0.908, -4.81], [-0.0, 3.63, -4.81], [1.573, 6.355, -4.807], [-6.291, 3.632, -2.846], [3.145, 3.632, -2.846], [-3.145, 3.632, -2.846], [-1.573, 6.356, -2.846], [-1.573, 0.908, -2.846], [0.0, 3.632, -2.846], [1.573, 6.356, -2.846], [-4.718, 2.724, -2.178], [-3.145, 5.448, -2.178], [-1.573, 2.724, -2.178], [0.0, 5.448, -2.178], [0.0, 0.0, -2.178], [1.573, 2.724, -2.178], [3.145, 5.448, -2.178], [-4.718, 2.724, -0.286], [-3.145, 5.448, -0.286], [-1.573, 2.724, -0.286], [0.0, 5.448, -0.286], [0.0, 0.0, -0.286], [1.573, 2.724, -0.286], [3.145, 5.448, -0.286], [-6.291, 3.632, 0.286], [3.145, 3.632, 0.286], [-3.145, 3.632, 0.286], [-1.573, 6.356, 0.286], [-1.573, 0.908, 0.286], [0.0, 3.632, 0.286], [1.573, 6.356, 0.286], [-6.291, 3.632, 2.252], [3.145, 3.632, 2.252], [-3.145, 3.632, 2.252], [-1.573, 6.356, 2.252], [-1.573, 0.908, 2.252], [0.0, 3.632, 2.252], [1.573, 6.356, 2.252], [-4.718, 2.724, 2.919], [-3.145, 5.448, 2.919], [-1.573, 2.724, 2.919], [0.0, 5.448, 2.919], [0.0, 0.0, 2.919], [1.573, 2.724, 2.919], [3.145, 5.448, 2.919], [-4.717, 2.724, 4.818], [-3.15, 5.446, 4.816], [-1.575, 2.732, 4.818], [-0.006, 5.448, 4.817], [0.001, -0.0, 4.818], [1.571, 2.721, 4.821], [3.146, 5.449, 4.818], [-6.288, 3.626, 5.389], [3.144, 3.631, 5.376], [-3.149, 3.635, 5.396], [-1.582, 6.356, 5.388], [-1.568, 0.916, 5.372], [-0.0, 3.634, 5.384], [1.567, 6.354, 5.373], [-1.56, 0.939, 7.331], [1.558, 6.351, 7.334], [3.143, 3.628, 7.341], [-1.606, 6.353, 7.359], [0.002, 3.632, 7.355], [-6.273, 3.613, 7.364], [-3.154, 3.638, 7.379], [3.158, 5.463, 7.939], [1.577, 2.712, 7.989], [-0.008, 0.004, 8.003], [-0.024, 5.455, 8.001], [-1.572, 2.744, 8.018], [-4.706, 2.689, 8.028], [-3.173, 5.456, 8.05], [3.18, 5.474, 9.803], [0.016, 0.023, 9.889], [-0.041, 5.425, 9.893], [1.582, 2.707, 9.892], [-1.57, 2.813, 9.934], [-4.658, 2.648, 9.953], [-3.246, 5.446, 9.986], [-6.235, 3.581, 10.406], [-1.576, 0.957, 10.433], [3.067, 3.741, 10.487], [0.05, 3.627, 10.46], [1.576, 6.223, 10.494], [-1.622, 6.368, 10.477], [-3.166, 3.645, 10.489], [1.757, 4.754, 11.906], [-1.411, 1.303, 12.312], [-5.919, 3.538, 12.337], [-1.877, 6.559, 12.355], [-3.375, 3.777, 12.778], [0.478, 2.857, 12.854], [-4.131, 1.658, 13.645], [2.945, 2.879, 13.673], [0.156, 0.209, 13.8], [-1.06, 4.392, 13.813], [1.462, 4.922, 14.479], [-1.79, 2.076, 14.659], [-2.663, 6.066, 14.648], [-3.493, 3.824, 15.354], [0.664, 2.394, 15.305], [-0.191, 6.704, 15.265], [3.779, 5.242, 15.332], [-0.247, 0.213, 16.457], [-4.136, 1.584, 16.341], [2.9, 2.968, 16.355], [-0.94, 4.338, 16.351], [-5.725, 3.403, 17.089], [-1.784, 2.052, 17.207], [-2.574, 6.117, 17.204], [1.373, 4.778, 17.16], [3.709, 5.215, 18.127], [-0.198, 6.586, 18.058], [0.576, 2.501, 18.055], [-3.353, 3.854, 18.026], [-0.218, 0.227, 19.011], [-4.142, 1.579, 18.971], [2.929, 2.953, 18.972], [-0.992, 4.314, 18.96], [1.375, 4.77, 19.818], [-2.589, 6.131, 19.81], [-1.802, 2.028, 19.826], [-5.712, 3.403, 19.776]]}}], "notes_on_the_results": {"notes": ["the search could add or remove atoms at the chemical potentials given, as if from a reservoir, and the interface energy includes what that gained; had the two crystals been their only source, with pure elements left over or the alloy's proportions shifted, the same cells would give 2.43 J/m², or less if those elements reacted in turn"]}, "run_times": ["structure search with the learned potential PET-MAD, 2 runs (178 to 181 atoms): 682 to 775 s each on 16 vCPUs (AMD EPYC, Intel Xeon).", "r²SCAN relaxation in our DFT code, 2 runs (178 to 181 atoms): 255 to 289 s each on 16 vCPUs (AMD EPYC).", "r²SCAN single point in our DFT code (181 atoms): 957 s on 16 vCPUs (AMD EPYC).", "r²SCAN single point in our DFT code (178 atoms): 202 s on 16 vCPUs (AMD EPYC)."]}